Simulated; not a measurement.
{"formula": "In2Te", "space_group": "P-3m1", "property": "surface energy and work function", "of": {"face": "(1 0 -1 0)", "termination": "In, with Te at 1.26 Å beneath it as cut"}, "method": {"name": "r²SCAN+rVV10 on a slab", "program": "dft", "known_error": "In our r²SCAN tests, work functions were 0.2 eV too low on average and up to 0.7 (37 faces of 16 crystals), and five elements' mean surface energies within 21% of measurement; compounds' are untested."}, "notes": ["The surface stress is rough: in our test on one face of a metal, it went from 0.8 to 1.9 N/m with the mesh and the thickness.", "The cut breaks 8.4 In–In (3.13 Å) and 8.4 In–Te (3.11 Å) bonds per nm², for the two new faces together.", "The slab is bare and stoichiometric. A learned potential (PET-OMat) chose its cut and starting positions, from which r²SCAN+rVV10 relaxed it. A reconstruction may have been missed, and no other thickness was tried.", "The values leave out spin–orbit coupling."], "values": {"surface_energy_J_per_m2": 0.4, "work_function_eV": 3.89, "tensile_surface_stress_averaged_over_directions_N_per_m": 0.3, "outer_atoms_move_out_from_slab_middle_A": {"In": -0.06}}, "structure": {"cell": {"a": 4.361, "c": 5.489}, "sites": [["In", "2d", "1/3", "2/3", 0.3312], ["Te", "1a", 0, 0, 0]], "relaxed_in": "r²SCAN+rVV10", "starting_structure": "a calculated one, made by putting other elements into a structure from the Materials Project or the Crystallography Open Database and relaxing it with the learned potential PET-OMat", "slab": {"atoms": 12, "thickness_A": 15.1, "surface_cell": {"a": 4.36, "b": 5.49, "gamma": 90.0}}}, "ground_state": {"method": "r²SCAN+rVV10", "program": "dft", "energy_above_hull_meV_per_atom": 24, "magnetic_order": "none"}, "run_times": {"this_property": ["The learned potential PET-OMat, first guess at the structure, which DFT may not use (3 atoms): 7 s on 4 vCPUs (Intel Xeon).", "The learned potential PET-OMat, screening and relaxations of candidate slabs, 3 runs (at most 112 atoms): from 20 s (1 face) to 2.7 min (13 faces) on 16 vCPUs, summing to 3.5 min.", "r²SCAN+rVV10 relaxation in a fixed cell (15 atoms, 81 k-points, cell with vacuum, 5 steps): 4 s on one H100 GPU.", "r²SCAN+rVV10 relaxation in a fixed cell (12 atoms, 63 k-points, cell with vacuum, 5 steps): 52 s on 16 vCPUs (AMD EPYC).", "r²SCAN+rVV10 single point (15 atoms, 104 k-points, cell with vacuum): 3 s on one H100 GPU.", "r²SCAN+rVV10 single point, 3 runs: from 34 s (3 atoms, 2,184 k-points) to 74 s (12 atoms, 130 k-points, cell with vacuum) on 4 vCPUs (Intel Xeon), summing to 2.4 min.", "r²SCAN+rVV10 relaxation in a fixed cell (9 atoms, 81 k-points, cell with vacuum, 4 steps): 7 s on 16 vCPUs (AMD EPYC).", "r²SCAN+rVV10 single point, 2 runs: 19 s (3 atoms, 2,028 k-points) and 20 s (9 atoms, 169 k-points, cell with vacuum) on 4 vCPUs.", "Together these used 84 vCPU-minutes and 7 s of an H100.", "These runs were for 3 cuts of its faces together."]}}